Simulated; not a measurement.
{"formula": "MgMnSnO4", "space_group": "Imma", "property": "magnetic ground state among collinear orders", "method": {"name": "r²SCAN+U (U = 1.7 eV on Mn)", "program": "dft", "known_error": "On oxides and halides with a U in our tests, it told rightly whether a magnet has a net moment or is an antiferromagnet in 158 of 184, missed measured ordered moments by 0.3 μB on average, and gave an order to 10 of 11 that really have none. Its competing phases and elements may have used any of our builds. Put on one zero, their energies agreed within 0.13 meV per atom in nine of ten, but about one magnetic run in fifty ended in another state."}, "notes": ["The moments are spins alone, and a site's is that within a sphere whose radius is about 0.4 of its atom's shortest bond.", "A label such as O1 counts that element's sites, in the structure's order.", "The values with spin–orbit coupling rest on a further run, with no atom moved and the spins started along c. All the others leave it out.", "In our tests on oxides of divalent Mn or Ni, the gap in r²SCAN with a U was mostly too narrow, by up to 1.8 eV."], "caution": "Some of these results are doubtful; see the notes after them.", "values": {"magnetic_order": "antiferromagnetic", "kind_of_order_is_decided_in_this_method": true, "net_moment_μB_per_formula_unit": 0.0, "site_moments_μB": {"Mn": [4.09, -4.09], "O1": [0.04, -0.04], "O2": [0.03, -0.03]}, "with_spin_orbit": {"sizes_of_spin_moments_μB": {"Mn": 4.09}}, "without_it_on_the_same_k_points": {"sizes_of_spin_moments_μB": {"Mn": 4.09}}, "list_of_orders": [{"order": "the ground state's order (spins opposed in all of the Mn–Mn pairs at 3.63 Å and all at 3.97 Å)", "energy_meV_per_magnetic_atom": -15.4}, {"order": "spins opposed in all of the Mn–Mn pairs at 3.63 Å and half at 3.97 Å", "energy_meV_per_magnetic_atom": -14.1}, {"order": "spins opposed in all of the Mn–Mn pairs at 3.63 Å and none at 3.97 Å", "energy_meV_per_magnetic_atom": -12.8}, {"order": "spins opposed in half of the Mn–Mn pairs at 3.63 Å and all at 3.97 Å", "energy_meV_per_magnetic_atom": -10.8}, {"order": "parallel spins", "energy_meV_per_magnetic_atom": 0}]}, "structure": {"cell": {"a": 6.129, "b": 6.282, "c": 8.732}, "sites": [["Mg", "4c", 0.25, 0.25, 0.25], ["Mn", "4e", 0, 0.25, 0.6386], ["Sn", "4a", 0, 0, 0], ["O", "8h", 0, 0.0236, 0.2323], ["O", "8i", 0.2277, 0.25, 0.0063]], "relaxed_in": "r²SCAN+U (U = 1.7 eV on Mn)", "starting_structure": "a guess, made by putting other elements into another crystal's structure, and relaxing or resizing it with learned potentials"}, "ground_state": {"method": "r²SCAN+U", "program": "dft", "energy_above_hull_meV_per_atom": 0}, "notes_on_the_results": {"notes": ["By their coarse meshes of k-points, the list's energies can be several meV off.", "Spins are opposed in all of the Mn–Mn pairs at 3.63 Å and in all at 3.97 Å. The spins form alternating (110) layers, 2.2 Å apart.", "This is the lowest state found from nine collinear starts. The list's distances and energies, per Mn, are from rougher runs with fewer k-points, on the structure relaxed from parallel spins. With the full k-points, and relaxed only where that promised a gain, this state lies 15.4 meV per Mn below parallel spins. Relaxing this order promised next to no gain, so its structure is the one to which the parallel start relaxed. The list leaves out further states, from −8.9 up."]}}